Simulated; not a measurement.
{"formula": "CoPt3", "space_group": "Pm-3m", "property": "the elastic constants, and the bulk, shear and Young's moduli", "method": {"name": "small strains, starting from the crystal as relaxed in vdW-DF-cx", "program": "VASP 6.6.1", "run_in": "vdW-DF-cx", "as_run": ["VASP strained the relaxed crystal, in vdW-DF-cx."], "in_general": "The cell is strained slightly along each independent direction, its atoms are relaxed, and the elastic constants are read from the stresses, in the ground state's own method and magnetic order. The moduli are Hill's means for a dense polycrystal at 0 K. They say how a perfect crystal gives at first, and nothing of when it yields or breaks. Our DFT code, VASP or ABINIT gives the forces and stresses, and our own scripts fit the constants to them. Outside our DFT code they also relax the atoms, and they correct VASP's stress for its cutoff."}, "notes": ["VASP strained the relaxed crystal, in vdW-DF-cx."], "values": {"bulk_modulus_in_GPa": 237, "shear_modulus_in_GPa": 104, "Young's_modulus_in_GPa": 273}, "structure": {"cell": {"a": 3.841}, "sites": [["Co", "1a", 0, 0, 0], ["Pt", "3c", 0, 0.5, 0.5]], "relaxed_in": "vdW-DF-cx", "starting_structure": "a measured one from the Crystallography Open Database"}, "notes_on_the_results": {"notes": ["Elastic constants in GPa (atoms relaxed under strains of about 2%): C₁₁ = 337, C₁₂ = 187, C₄₄ = 130.", "A polycrystal, by Hill's mean: bulk modulus 237 GPa, shear modulus 104 GPa, Young's modulus 273 GPa, Poisson's ratio 0.31."]}, "run_times": {"this_calculation": ["The learned potential PET-OMat, finite-difference Hessian to precondition DFT's relaxation, 3 runs (4 atoms): 1 s each on 4 vCPUs (AMD EPYC), summing to 3 s.", "VASP, vdW-DF-cx relaxation in a fixed cell for the elastic constants, 3 runs (4 atoms, 19×19×19 k-mesh, spin-polarised, 1 step): 12 to 65 min each on 16 vCPUs (AMD EPYC), summing to 2.2 h.", "Together these used 36 vCPU-hours."]}}